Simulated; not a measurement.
{"formula": "BaPdZn11", "space_group": "C2/m", "property": "orbital make-up of the electronic states", "method": {"name": "r²SCAN, with Löwdin's projections of the states", "program": "our DFT code", "known_error": "In our tests on 61 crystals, our DFT code and VASP agreed within 0.05 eV on a centre and 1 point on a share nine times in ten, but another choice of orbitals often changes a share by 10 to 60% of itself, and typically moves a centre by 0.1 eV, or by 0.3 for an early metal's d and 0.7 for a metal's p."}, "notes": ["Our DFT code projects the states on free atoms' orbitals, made orthogonal by Löwdin's method, and our own script averages over energy, so counts and shares are approximate.", "A shell's centre is the mean energy of the middle 80% of its filled states, over all its element's atoms, and its marks are the means around their 10% and 90% points. Its count includes its share of the bonds, so a formally empty shell has one too.", "In our tests against measurement (in arXiv:1505.05245 and arXiv:2007.11150), r²SCAN put the d states of Zn and Cd 1.6 to 3.2 eV too high.", "Energies are from the Fermi level, and states are counted down to −12 eV, or −17 for Ba 5p and Zn 3d. A shell may have gaps between its marks, so its centre is a mean and needn't be a level. Weight in a distant band can pull a mark far out, and the centre too.", "Densities of states are of both spins, and are converged to about 5%, except beside narrow peaks and in dips. Those at the Fermi level are averaged over about 0.1 eV, so beside a steep edge they take in its tail.", "The empty d shell of Ba is projected on for the shares, and not for the counts.", "The d shell of Ba is wide enough to take in part of the neighbours' states, so its weight at the Fermi level can be too high.", "These states are calculated without spin–orbit coupling, which would split Ba 5p."], "caution": "Some of these results are doubtful; see the notes after them.", "structure": {"cell": {"a": 5.056, "b": 13.145, "c": 7.004, "beta": 110.99}, "sites": [["Ba", "2a", 0, 0, 0], ["Pd", "2d", 0, 0.5, 0.5], ["Zn", "2c", 0, 0, 0.5], ["Zn", "4e", 0.25, 0.25, 0], ["Zn", "8j", 0.1218, 0.3763, 0.2462], ["Zn", "8j", 0.1851, 0.1775, 0.3602]], "relaxed_in": "r²SCAN", "starting_structure": "a calculated one from the Alexandria database"}, "values": {"filled_shells": {"Ba 5p": {"electrons_per_atom": 6.0, "centre_eV": -13.2, "lower_mark_eV": -13.3, "upper_mark_eV": -12.3}, "Pd 4d": {"electrons_per_atom": 9.6, "centre_eV": -3.42, "lower_mark_eV": -5.1, "upper_mark_eV": -2.2}, "Zn 3d": {"electrons_per_atom": 10.0, "centre_eV": -7.58, "lower_mark_eV": -8.2, "upper_mark_eV": -7.1}}, "states_at_the_fermi_level_per_eV_per_atom": 0.41, "mean_states_per_eV_per_atom_in_ranges_from_the_fermi_level": {"−1.5 to 0 eV": 0.35, "−0.3 to 0 eV": 0.37, "0 to 0.3 eV": 0.36, "0 to 1.5 eV": 0.27}, "shares_at_the_fermi_level_percent": {"Ba 5d": 24, "Pd 4d": 5, "Zn 3d": 2, "the rest": 69}, "states_at_the_fermi_level_per_eV_per_atom_of_its_element": {"Ba 5d": 1.28, "Pd 4d": 0.27, "Zn 3d": 0.008}}, "ground_state": {"method": "r²SCAN", "program": "our DFT code", "energy_above_hull_meV_per_atom": 98, "magnetic_order": "none"}, "notes_on_the_results": {"notes": ["Within 1.5 eV of the Fermi level the density of states, per eV and atom and averaged over about 0.1 eV, is highest (0.41) at the Fermi level. Within 1.5 eV of the Fermi level it is lowest (0.23) at +0.90 eV.", "The rest of the states lies in shells that aren't named, such as most elements' outer s, or in no orbital, as between the atoms. At the Fermi level it is so large that the named shells are a poor description. Most metals' empty p shells aren't projected on, so their neighbours' counts and shares take in part of that weight."]}, "run_times": {"this_property": ["Our DFT code, r²SCAN single point with density of states, 2 runs (13 atoms, 384 k-points, 2,250-point k-mesh for the density of states): 94 s to 2.1 min each on 16 vCPUs (Intel Xeon).", "Of these, the runs added for the analysis of the shells (methods run: r²SCAN) used 25 vCPU-minutes.", "Of these, the runs added for the analysis of the Fermi level (methods run: r²SCAN) used 33 vCPU-minutes.", "A calculation may also rest on runs that weren't added for it."]}}